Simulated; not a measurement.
{"formula": "BaSbI", "space_group": "Cmcm", "property": "Mössbauer parameters", "of": {"nucleus": "121Sb"}, "method": {"name": "r²SCAN+rVV10", "program": "dft", "known_error": "These runs use's own PAW data, which differ from the ground state's."}, "notes": ["The parameters are for atoms at rest. Velocities are for the γ ray of 37.13 keV. The coupling is eQVzz, for the ground level's tabulated quadrupole moment Q of −543 mb (Stone, IAEA, INDC(NDS)-0833, 2021).", "Spin–orbit coupling is left out, which can move the gradients at and beside Sb and I. In our tests it moved some heavy elements' by next to nothing, and Bi's in Bi₂Se₃ by over half."], "values": {"sites": {"Sb": {"isomer_shift_mm_per_s": -1.26, "quadrupole_coupling_mm_per_s": 24.39, "Vzz_1e21_V_per_m2": -55.6, "asymmetry": 0.03, "Vzz_axis": "along b"}}}, "structure": {"cell": {"a": 4.471, "b": 24.288, "c": 4.494}, "sites": [["Ba", "4c", 0, 0.1351, 0.25], ["Sb", "4c", 0, 0.7502, 0.25], ["I", "4c", 0, 0.4254, 0.25]], "relaxed_in": "r²SCAN+rVV10", "starting_structure": "a calculated one from the Alexandria database"}, "ground_state": {"method": "r²SCAN+rVV10", "program": "dft", "energy_above_hull_meV_per_atom": 73, "magnetic_order": "none"}, "notes_on_the_results": {"notes": ["By Löwdin's projections in the DFT code, Sb's valence shell holds 1.67 s and 3.42 p electrons, of which the p orbital along the axis of Vzz holds 1.49 electrons, and the two across it 0.96 each on average. These counts move charge from anions to cations, so they compare only between sites with like neighbours, and to about 0.03 electron. In our tests such counts followed large changes of a gradient, but not always those of about 10%. In a few test crystals an s electron was worth about −19 mm/s of shift, and a p electron +1.", "The isomer shift is against InSb, from the density at the nucleus by a straight line that is fitted to the measured shifts of 16 sites. How well it ranks similar crystals hasn't been tested.", "The remaining notes are on the crystal's structure and ground state.", "The crystal lies 73 meV per atom above another structure of this formula, one built by analogy with a form of BaSbBr, in space group P2_1/m."]}, "run_times": {"this_property": ["r²SCAN+rVV10 single point with electric field gradients (6 atoms, 1,800 k-points): 1.7 min on 4 vCPUs (Intel Xeon).", "r²SCAN+rVV10 single point with electric field gradients on a coarser k-mesh as a check (6 atoms, 800 k-points): 33 s on 4 vCPUs (Intel Xeon).", "r²SCAN+rVV10 single point (6 atoms, 243 k-points): 35 s on 4 vCPUs (Intel Xeon).", "Together these used 11 vCPU-minutes."]}}